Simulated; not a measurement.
{"formula": "Sr4SbAsBr2", "space_group": "P2/m", "property": "band gap", "method": {"name": "HSE06, without phonons or spin–orbit coupling, but for the values that name the coupling", "program": "dft", "known_error": "In our tests on 150 semiconductors to which it gave 1 to 4 eV, HSE06 missed the measured gap by 0.3 eV on average, and was up to about 1 eV too narrow in ionic ones."}, "notes": ["The change that spin–orbit coupling makes to the gap is from HSE06 made self-consistent with it.", "In our tests on 16 gaps under 4 eV, HSE06 with the coupling was 0.2 eV narrower than measured on average, and it can be 1 eV narrower in an ionic crystal."], "values": {"band_gap_eV": 1.62, "gap_type": "direct", "valence_top_at": "Γ", "conduction_bottom_at": "Γ", "least_direct_gap_eV": 1.62, "band_gap_with_spin_orbit_eV": 1.53, "least_direct_gap_with_spin_orbit_eV": 1.53}, "structure": {"cell": {"a": 7.806, "b": 4.648, "c": 8.074, "beta": 110.2}, "sites": [["Sr", "2m", 0.2196, 0, 0.7311], ["Sr", "2n", 0.2234, 0.5, 0.2518], ["Sb", "1a", 0, 0, 0], ["As", "1f", 0, 0.5, 0.5], ["Br", "1e", 0.5, 0.5, 0], ["Br", "1g", 0.5, 0, 0.5]], "relaxed_in": "r²SCAN+rVV10", "starting_structure": "a calculated one from the Alexandria database"}, "ground_state": {"method": "r²SCAN+rVV10", "program": "dft", "energy_above_hull_meV_per_atom": 35, "band_gap_eV": 1.28, "band_gap_with_spin_orbit_eV": 1.2, "magnetic_order": "none"}, "run_times": {"this_property": ["HSE06 single point with band energies (8 atoms, 54 k-points, bands at 6 k-points): 26 s on 16 vCPUs (Intel Xeon).", "HSE06 single point (8 atoms, 18 k-points): 9 s on 16 vCPUs (Intel Xeon).", "HSE06+SOC single point (8 atoms, 18 k-points): 43 s on 16 vCPUs (Intel Xeon).", "Together these used 21 vCPU-minutes."]}}